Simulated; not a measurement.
{"formula": "TlSn2VBr8", "space_group": "P-1", "property": "orbital make-up of the electronic states", "method": {"name": "r²SCAN+U+rVV10 (U = 1 eV on V), with Löwdin's projections of the states", "program": "our DFT code", "known_error": "In our tests on eleven compounds of Cr to Ni, VASP's U, which acts on other orbitals than our DFT code's, gave the d states 1 to 9 points more of the valence edge, in one made the lowest empty state another band's, and moved the d states' centre up by up to 0.4 eV and the anion's p down by up to 0.6 in the five where those were compared, while another choice of orbitals often changes a share by 10 to 60% of itself."}, "notes": ["Our DFT code projects the states on free atoms' orbitals, made orthogonal by Löwdin's method, and our own script averages over energy, so counts and shares are approximate.", "A shell's centre is the mean energy of the middle 80% of its filled states, over all its element's atoms, and its marks are the means around their 10% and 90% points. Its count includes its share of the bonds, so a formally empty shell has one too.", "Energies are from the valence-band top, and states are counted down to −17 eV. A shell may have gaps between its marks, so its centre is a mean and needn't be a level. Weight in a distant band can pull a mark far out, and the centre too.", "The U lowers the filled states of the shell that it acts on and raises the empty ones, so these figures depend on its size.", "The shares of the highest filled and the lowest empty state are means over any states that are degenerate with them. Those within 0.3 eV can differ, since a flatter band nearby can outweigh that state.", "The rest of the states lies in shells that aren't named, such as most elements' outer s, or in no orbital, as between the atoms. Most metals' empty p shells aren't projected on, so their neighbours' counts and shares take in part of that weight.", "These states are calculated without spin–orbit coupling, which would split Br 4p, Sn 5p and Tl 6p.", "The remaining notes are on the crystal's structure and ground state.", "In our tests on five chlorides and bromides, the gap in r²SCAN with a U was up to 1.5 eV too narrow.", "r²SCAN+U+rVV10 can choose the wrong magnetic order, or give one to a crystal that really has none."], "caution": "The crystal's structure or ground state is in some doubt; see the notes after the results.", "structure": {"cell": {"a": 6.843, "b": 6.844, "c": 8.543, "alpha": 89.9, "beta": 71.5, "gamma": 98.01}, "sites": [["Tl", "1a", 0, 0, 0], ["Sn", "2i", 0.3534, 0.4466, 0.2681], ["V", "1b", 0, 0, 0.5], ["Br", "2i", 0.103, 0.7054, 0.6134], ["Br", "2i", 0.2238, 0.2184, 0.6331], ["Br", "2i", 0.2513, 0.5506, -0.0048], ["Br", "2i", 0.3262, 0.0371, 0.2288]], "relaxed_in": "r²SCAN+U+rVV10 (U = 1 eV on V)", "starting_structure": "a calculated one from the Alexandria database"}, "values": {"filled_shells": {"Tl 6s": {"electrons_per_atom": 2.0, "centre_eV": -3.88, "lower_mark_eV": -4.9, "upper_mark_eV": -1.1}, "Tl 6p": {"electrons_per_atom": 0.8, "centre_eV": null, "lower_mark_eV": null, "upper_mark_eV": -1.3}, "Sn 5s": {"electrons_per_atom": 1.9, "centre_eV": -4.93, "lower_mark_eV": -7.2, "upper_mark_eV": -0.4}, "Sn 5p": {"electrons_per_atom": 1.5, "centre_eV": null, "lower_mark_eV": null, "upper_mark_eV": -1.0}, "V 3d": {"electrons_per_atom": 3.5, "centre_eV": -1.88, "lower_mark_eV": -4.1, "upper_mark_eV": -0.3}, "Br 4p": {"electrons_per_atom": 5.4, "centre_eV": -2.18, "lower_mark_eV": -4.0, "upper_mark_eV": -0.8}}, "shares_within_0.3_eV_of_the_valence_band_top_percent": {"Br 4p": 60, "V 3d": 18, "Sn 5s": 15, "Sn 5p": 4, "Tl 6s": 2, "the rest": 1}, "shares_within_0.3_eV_of_the_conduction_band_bottom_percent": {"V 3d": 82, "Br 4p": 15, "Tl 6p": 1, "Sn 5p": 1, "the rest": 1}, "shares_of_the_highest_filled_state_percent": {"Br 4p": 63, "V 3d": 19, "Sn 5s": 12, "Sn 5p": 2, "Tl 6s": 2, "Tl 6p": 1, "the rest": 1}, "shares_of_the_lowest_empty_state_percent": {"V 3d": 86, "Br 4p": 11, "Sn 5p": 1, "Tl 6p": 1, "the rest": 1}, "other_spins_edge_below_the_valence_band_top_eV": 0.08, "other_spins_edge_above_the_conduction_band_bottom_eV": 1.29, "top_and_bottom_have_opposite_spins": false}, "ground_state": {"method": "r²SCAN+U+rVV10", "program": "our DFT code", "energy_above_hull_meV_per_atom": 54, "magnetic_order": "ferromagnetic", "kind_of_order_is_decided_in_this_method": false}, "notes_on_the_results": {"notes": ["Part of Tl 6p lies far down, among the s bands, which pull its lower mark down to −14.7 eV, and can pull its centre too, which comes out at −4.72 eV, so neither is given as a value.", "Part of Sn 5p lies far down, among the s bands, which pull its lower mark down to −14.0 eV, and can pull its centre too, which comes out at −3.94 eV, so neither is given as a value.", "The remaining notes are on the crystal's structure and ground state.", "The crystal's relaxation moved far from the starting structure.", "The magnetic order is undecided, since the lowest states are too close to rank with confidence.", "The gap depends on the order: in r²SCAN+U+rVV10 and on the same k-points, another state, with opposed spins and no net moment, has a gap that is 0.12 eV wider.", "The electrons with a U may settle in several states, and this is the lowest that a search found in this cell."]}, "run_times": {"this_property": ["Our DFT code, r²SCAN+U+rVV10 single point with density of states (12 atoms, 48 k-points, 504-point k-mesh for the density of states, spin-polarised): 1.7 min on 16 vCPUs (Intel Xeon)."]}}